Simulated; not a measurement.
{"formula": "C4H20MnN2O10S2", "space_group": "P-1", "property": "Bader charges", "method": {"name": "r²SCAN+U+rVV10 (U = 1.7 eV on Mn), with Bader's analysis of the density", "program": "our DFT code", "known_error": "In our tests on over 100 crystals, our DFT code's and VASP's mean charges of an element differed by 0.01 e in the median, and by about 0.3 e at most, in perchlorates, where our DFT code's match a calculation with all the electrons."}, "notes": ["Sites are numbered by element in the order of the structure's list, and are given only where an element's atoms differ by 0.05 e or more.", "A Bader charge is not an oxidation state: in a salt it's usually smaller, and in an alloy it also counts how the atoms share the space.", "Our own script averages the atoms' charges, and gives any maximum of the density on a bond between two like atoms of a non-metal or metalloid to those atoms.", "The remaining notes are on the crystal's structure and ground state.", "In our tests on oxides of divalent Mn or Ni, the gap in r²SCAN with a U was mostly too narrow, by up to 1.8 eV.", "r²SCAN+U+rVV10 can choose the wrong magnetic order, or give one to a crystal that really has none."], "values": {"mean_charges_e": {"N": -1.15, "H": 0.39, "Mn": 1.62, "C": 0.28, "O": -1.35, "S": 2.59}, "charges_of_unlike_sites_e": {"H1": 0.1, "H2": 0.52, "H3": 0.64, "H4": 0.63, "H5": 0.08, "H6": 0.12, "H7": 0.52, "H8": 0.06, "H9": 0.63, "H10": 0.63, "O1": -1.31, "O2": -1.4, "O3": -1.4, "O4": -1.27, "O5": -1.38}, "mean_basin_volumes_Å3": {"N": 10.6, "H": 3.4, "Mn": 10.1, "C": 8.1, "O": 16.4, "S": 13.0}}, "structure": {"cell": {"a": 5.413, "b": 6.613, "c": 9.799, "alpha": 106.69, "beta": 96.28, "gamma": 100.02}, "sites": [["N", "2i", 0.0968, 0.9025, 0.3734], ["H", "2i", 0.0165, 0.3871, 0.5798], ["H", "2i", 0.0588, 0.1279, 0.7097], ["H", "2i", 0.1019, 0.6489, 0.8029], ["H", "2i", 0.1693, 0.4544, 0.1652], ["H", "2i", 0.2149, 0.8146, 0.5558], ["H", "2i", 0.2006, 0.2166, 0.3611], ["H", "2i", 0.2403, 0.8447, 0.3199], ["H", "2i", 0.3465, 0.1773, 0.5213], ["H", "2i", 0.4383, 0.5222, 0.7478], ["H", "2i", 0.467, 0.7713, 0.7767], ["Mn", "1a", 0, 0, 0], ["C", "2i", 0.0407, 0.785, 0.4787], ["C", "2i", 0.17, 0.1403, 0.4445], ["O", "2i", 0.0509, 0.3188, 0.1551], ["O", "2i", 0.2376, 0.1131, 0.857], ["O", "2i", 0.3423, 0.9726, 0.129], ["O", "2i", 0.3565, 0.6299, 0.7213], ["O", "2i", 0.4217, 0.688, 0.2248], ["S", "2i", 0.4767, 0.7813, 0.1004]], "relaxed_in": "r²SCAN+U+rVV10 (U = 1.7 eV on Mn)", "starting_structure": "a measured one from the Crystallography Open Database"}, "ground_state": {"method": "r²SCAN+U+rVV10", "program": "our DFT code", "energy_above_hull_meV_per_atom": 105, "magnetic_order": "antiferromagnetic"}, "run_times": {"this_property": ["Our DFT code, r²SCAN+U+rVV10 single point with Bader charges (78 atoms, 72 k-points, spin-polarised): 1.8 min on 16 vCPUs (AMD EPYC)."]}}